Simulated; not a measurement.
{"formula": "Hf2Co12Si7", "space_group": "P-6", "property": "magnetic moments under pressure", "method": {"name": "r²SCAN, from cells of slightly less and more volume with the shape and atoms relaxed, at 0 K", "program": "dft", "known_error": "In our tests of r²SCAN on three strongly magnetic metals, the net moment's fall with pressure was within 12% of the measured one in two of them, but three times too small in YFe₂, and in 29 crystals whose d ln m/d ln V was 1 or more, another meta-GGA found no magnetic order in half, and typically differed by a factor of two in the rest."}, "notes": ["The values leave out spin–orbit coupling.", "The remaining notes are on the crystal's structure and ground state.", "r²SCAN puts the magnetic metals Cr, Fe and Co too low in energy beside many of their compounds, so one that has been made can seem unstable, most of all where that element is among its competing phases.", "r²SCAN can give a metal moments that are too large, or that the real one lacks, and can choose the wrong order."], "structure": {"cell": {"a": 8.932, "c": 3.586}, "sites": [["Hf", "1a", 0, 0, 0], ["Hf", "1d", "1/3", "2/3", 0.5], ["Co", "3j", 0.1024, 0.3905, 0], ["Co", "3j", 0.3857, 0.2069, 0], ["Co", "3k", 0.0486, 0.7668, 0.5], ["Co", "3k", 0.5508, 0.119, 0.5], ["Si", "1e", "2/3", "1/3", 0], ["Si", "3j", 0.0724, 0.6218, 0], ["Si", "3k", 0.2607, 0.0409, 0.5]], "relaxed_in": "r²SCAN", "starting_structure": "a calculated one from the Alexandria database"}, "values": {"log_moment_slope_with_log_volume": 2.6, "hydrostatic_bulk_modulus_GPa": 213}, "ground_state": {"method": "r²SCAN", "program": "dft", "energy_above_hull_meV_per_atom": 18, "magnetic_order": "ferromagnetic"}, "notes_on_the_results": {"notes": ["With 2% less and more volume (steps of 0.02 in ln V), and the shape and atoms relaxed, in the same magnetic order, the pressure changes by +4.46 and −4.07 GPa, which is a bulk modulus of 213 GPa. Each 1% of volume changes a by 0.32% and c by 0.37%.", "The integral of the spin density's size, which is 0.40 μB per atom, changes by −5.02% when squeezed and by +5.36% when stretched, so d ln m/d ln V is 2.60. The net moment changes by −0.227 and +0.241 μB per formula unit."]}, "run_times": {"this_property": ["r²SCAN relaxation in a fixed cell, 5 runs (21 atoms, 504 k-points, spin-polarised): from 96 s (2 steps) to 3.0 min (4 steps) on 16 vCPUs (Intel Xeon), summing to 12 min."]}}